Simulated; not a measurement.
{"formula": "C30H25BBr3N6Tl", "space_group": "R3", "property": "electric field gradients and quadrupole couplings", "method": {"name": "r²SCAN+rVV10", "program": "dft", "known_error": "In our tests on 74 crystals, 83 quadrupole couplings of various elements lay typically 10% from the measured ones, and within 25% four times in five, though small ones can be far off."}, "notes": ["The gradients are for atoms at rest. Vzz is the tensor's principal value of largest size. A coupling is the size of eQVzz/h, for the isotope's tabulated quadrupole moment Q (Stone, IAEA, INDC(NDS)-0833, 2021). A site's number counts its element's sites in the structure's order.", "Spin–orbit coupling is left out, which can move the gradients at and beside Tl. In our tests it moved some heavy elements' by next to nothing, and Bi's in Bi₂Se₃ by over half.", "We haven't compared a gradient at Tl with measurement, so the known error doesn't cover it.", "Our tests had no ²H, and no ¹⁴N in a molecule. Where water or a CH₃, NH₃ or NH₄ group turns, a measured coupling is an average, and can be far smaller.", "The remaining notes are on the crystal's structure and ground state.", "Without spin–orbit coupling, the gap in r²SCAN+rVV10 of a halide of Tl or Pb is typically about 10% too narrow."], "caution": "Some of these results are doubtful; see the notes after them.", "structure": {"cell": {"a": 17.926, "c": 7.891}, "sites": [["Tl", "3a", 0, 0, -0.0019], ["B", "3a", 0, 0, 0.4569], ["C", "9b", 0.0966, 0.4161, 0.4807], ["C", "9b", 0.107, 0.351, 0.4086], ["C", "9b", 0.138, 0.4547, 0.6314], ["C", "9b", 0.1586, 0.1472, 0.641], ["C", "9b", 0.1614, 0.1185, 0.4662], ["C", "9b", 0.1596, 0.3252, 0.4882], ["C", "9b", 0.1624, 0.7988, 0.639], ["C", "9b", 0.184, 0.7457, 0.0162], ["C", "9b", 0.1965, 0.0963, 0.2053], ["C", "9b", 0.1908, 0.4288, 0.713], ["N", "9b", 0.0934, 0.0509, 0.391], ["N", "9b", 0.114, 0.0369, 0.2337], ["H", "3a", 0, 0, 0.6088], ["H", "9b", 0.0123, 0.4202, 0.9577], ["H", "9b", 0.0425, 0.2054, 0.0227], ["H", "9b", 0.0578, 0.5602, 0.0979], ["H", "9b", 0.0475, 0.2778, 0.7535], ["H", "9b", 0.0541, 0.8951, 0.6583], ["H", "9b", 0.101, 0.7578, 0.6991], ["H", "9b", 0.1272, 0.679, 0.336], ["H", "9b", 0.1516, 0.0985, 0.7331], ["Br", "9b", 0.0925, 0.7661, 0.0564]], "relaxed_in": "r²SCAN+rVV10", "starting_structure": "a measured one from the Crystallography Open Database"}, "values": {"sites": {"Tl": {"Vzz_1e21_V_per_m2": -25.6, "asymmetry": 0.0}, "B": {"Vzz_1e21_V_per_m2": -1.49, "asymmetry": 0.0, "isotope": "11B", "quadrupole_coupling_size_MHz": 1.46, "highest_NQR_line_MHz": 0.732}, "C1": {"Vzz_1e21_V_per_m2": 3.31, "asymmetry": 0.02}, "C2": {"Vzz_1e21_V_per_m2": 3.1, "asymmetry": 0.12}, "C3": {"Vzz_1e21_V_per_m2": 2.88, "asymmetry": 0.18}, "C4": {"Vzz_1e21_V_per_m2": 1.1, "asymmetry": 0.26}, "C5": {"Vzz_1e21_V_per_m2": -1.94, "asymmetry": 0.38}, "C6": {"Vzz_1e21_V_per_m2": 3.1, "asymmetry": 0.1}, "C7": {"Vzz_1e21_V_per_m2": 2.78, "asymmetry": 0.14}, "C8": {"Vzz_1e21_V_per_m2": 3.27, "asymmetry": 0.21}, "C9": {"Vzz_1e21_V_per_m2": -1.37, "asymmetry": 0.85}, "C10": {"Vzz_1e21_V_per_m2": 2.42, "asymmetry": 0.59}, "N1": {"Vzz_1e21_V_per_m2": 6.14, "asymmetry": 0.48, "isotope": "14N", "quadrupole_coupling_size_MHz": 3.03, "highest_NQR_line_MHz": 2.64}, "N2": {"Vzz_1e21_V_per_m2": 7.38, "asymmetry": 0.81, "isotope": "14N", "quadrupole_coupling_size_MHz": 3.65, "highest_NQR_line_MHz": 3.47}, "H1": {"Vzz_1e21_V_per_m2": 1.86, "asymmetry": 0.0, "isotope": "2H", "quadrupole_coupling_size_MHz": 0.128, "highest_NQR_line_MHz": 0.096}, "H2": {"Vzz_1e21_V_per_m2": 2.87, "asymmetry": 0.06, "isotope": "2H", "quadrupole_coupling_size_MHz": 0.199, "highest_NQR_line_MHz": 0.152}, "H3": {"Vzz_1e21_V_per_m2": 2.85, "asymmetry": 0.05, "isotope": "2H", "quadrupole_coupling_size_MHz": 0.197, "highest_NQR_line_MHz": 0.15}, "H4": {"Vzz_1e21_V_per_m2": 2.87, "asymmetry": 0.06, "isotope": "2H", "quadrupole_coupling_size_MHz": 0.199, "highest_NQR_line_MHz": 0.152}, "H5": {"Vzz_1e21_V_per_m2": 2.87, "asymmetry": 0.06, "isotope": "2H", "quadrupole_coupling_size_MHz": 0.198, "highest_NQR_line_MHz": 0.151}, "H6": {"Vzz_1e21_V_per_m2": 2.77, "asymmetry": 0.03, "isotope": "2H", "quadrupole_coupling_size_MHz": 0.192, "highest_NQR_line_MHz": 0.145}, "H7": {"Vzz_1e21_V_per_m2": 2.89, "asymmetry": 0.07, "isotope": "2H", "quadrupole_coupling_size_MHz": 0.2, "highest_NQR_line_MHz": 0.153}, "H8": {"Vzz_1e21_V_per_m2": 2.82, "asymmetry": 0.03, "isotope": "2H", "quadrupole_coupling_size_MHz": 0.195, "highest_NQR_line_MHz": 0.148}, "H9": {"Vzz_1e21_V_per_m2": 2.77, "asymmetry": 0.03, "isotope": "2H", "quadrupole_coupling_size_MHz": 0.191, "highest_NQR_line_MHz": 0.145}, "Br": {"Vzz_1e21_V_per_m2": 77.4, "asymmetry": 0.06, "Vzz_axis": "towards a neighbouring C", "isotope": "79Br", "quadrupole_coupling_size_MHz": 578, "highest_NQR_line_MHz": 289}}}, "ground_state": {"method": "r²SCAN+rVV10", "program": "dft", "energy_above_hull_meV_per_atom": 272, "magnetic_order": "none"}, "notes_on_the_results": {"notes": ["Among the atoms of Br, Vzz lies along 3 different directions.", "By Löwdin's projections, Br's p orbital along the axis of Vzz holds 1.19 electrons, and the two across it 1.94 each on average. These counts move charge from anions to cations, so they compare only between sites with like neighbours, and to about 0.03 electron. In our tests such counts followed large changes of a gradient, but not always those of about 10%.", "Where the asymmetry is near 1, Vzz's sign and axis say little.", "The remaining notes are on the crystal's structure and ground state.", "Its volume ends 6% smaller than in the measured structure from which it began. The calculation leaves out thermal and zero-point expansion."]}, "run_times": {"this_property": ["r²SCAN+rVV10 single point with electric field gradients (66 atoms, 80 k-points): 54 s on 16 vCPUs (Intel Xeon).", "r²SCAN+rVV10 single point (66 atoms, 80 k-points): 87 s on 16 vCPUs (Intel Xeon).", "Together these used 38 vCPU-minutes."]}}